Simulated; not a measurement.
{"formula": "KICl4", "space_group": "I4/mcm", "property": "effective masses", "method": {"name": "r²SCAN+rVV10 without spin–orbit coupling or phonons, as the bare bands' conductivity masses, averaged over each edge's carriers at 300 K", "program": "The DFT code and BoltzTraP2 26.3.1", "known_error": "We have no test on bands as narrow as its holes', whose masses depend strongly on the functional, and whose real carriers often hop as small polarons, while in our tests the electrons' masses of 12 semiconductors were 8% off HSE06's."}, "notes": ["A carrier's mass is the harmonic mean over directions.", "The distance to the next band is the least at one k-point, among the states within 0.1 eV of the edge.", "Spin–orbit coupling on its heavy atoms can change the masses markedly.", "Coordinates of k are in the reciprocal axes of the conventional cell.", "The remaining notes are on the crystal's structure and ground state.", "The gap of a halide in r²SCAN+rVV10 is typically 25 to 35% too narrow, by our tests.", "With spin–orbit coupling a gap in r²SCAN+rVV10 is usually too narrow, so it needn't be nearer the real one than the gap without."], "caution": "Some of these results are doubtful; see the notes after them.", "structure": {"cell": {"a": 7.444, "c": 13.288}, "sites": [["K", "4a", 0, 0, 0.25], ["I", "4d", 0, 0.5, 0], ["Cl", "16l", 0.1707, 0.6707, 0.133]], "relaxed_in": "r²SCAN+rVV10", "starting_structure": "a calculated one from the Alexandria database"}, "values": {"electron_mass_mₑ": 1.1, "electron_masses_by_direction_mₑ": {"in the ab plane": 1.7, "along c": 0.6}, "electron_density_of_states_mass_mₑ": 3.1, "effective_density_of_conduction_states_at_300_K_per_cm3": 1.4e+20, "conduction_bottom_at": "zone-boundary point k = (0.5, 0.5, 0)", "distance_to_the_next_conduction_band_eV": 0.0, "hole_mass_mₑ": 26, "hole_masses_by_direction_mₑ": {"in the ab plane": 33, "along c": 19}, "hole_density_of_states_mass_mₑ": 25, "effective_density_of_valence_states_at_300_K_per_cm3": 3.2e+21, "valence_top_at": "near k = (0.33, 0, 1)", "distance_to_the_next_valence_band_eV": 0.0}, "ground_state": {"method": "r²SCAN+rVV10", "program": "dft", "energy_above_hull_meV_per_atom": 0, "magnetic_order": "none"}, "notes_on_the_results": {"notes": ["HSE06 puts the conduction bottom at zone-boundary point k = (0, 0, 1), so the electrons' masses may differ from these.", "HSE06 puts the valence top at zone-boundary point k = (0, 0, 1), so the holes' masses may differ from these.", "The remaining notes are on the crystal's structure and ground state.", "The crystal's relaxation began in space group Ibam with 12 atoms in the primitive cell, and ended within 0.03 Å of the higher symmetry of space group I4/mcm.", "An estimate puts this formula's other structure higher. It rests on a stored DFT result in the DFT code's r²SCAN, shifted by a fit to the scale of the DFT code's r²SCAN+rVV10. Only the shift depends on a structure that a learned potential relaxed."]}, "run_times": {"this_property": ["r²SCAN+rVV10 single point with band energies, 2 runs (12 atoms, 3×3×3 k-mesh): 5 s (bands at 1 k-point) and 14 s (bands at 22 k-points) on 4 vCPUs.", "r²SCAN+rVV10 single point with band energies, 5 runs (12 atoms, 3×3×3 k-mesh): from 11 s to 20 s (both of those: bands at 320 k-points) on 16 vCPUs, summing to 81 s.", "BoltzTraP2, band interpolation and Boltzmann transport (12 atoms, 7 bands, 635 irreducible k-points): 11 s on 4 vCPUs (AMD EPYC).", "Together these used 24 vCPU-minutes."]}}